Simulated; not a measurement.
{"formula": "Cu2Al2Se3S", "space_group": "C2", "property": "spin–orbit splittings at the band edges", "method": {"name": "r²SCAN with spin–orbit coupling", "program": "dft", "known_error": "In our tests on 11 semiconductors with no atom heavier than tellurium, r²SCAN's split-off energies were typically 5% under the measured ones (in Carrier and Wei, arXiv:cond-mat/0403409), while its gaps are usually too narrow, and its spin splittings have had only one test against measurement (Sakano et al., arXiv:1205.3005)."}, "notes": ["The bands, and so the gap, were made self-consistent with spin–orbit coupling, with no atom moved.", "The remaining notes are on the crystal's structure and ground state.", "r²SCAN puts Cu's and Ag's filled d levels too high, so such a compound's gap is typically 0.6 to 1.1 eV too narrow, and can close."], "values": {"r²SCAN_gap_without_the_coupling_eV": 1.67, "r²SCAN_gap_with_the_coupling_eV": 1.66, "valence_top_at": "Γ", "conduction_bottom_at": "Γ", "valence_spin_splitting_meV": 3, "valence_spin_splitting_coefficient_α_eV_Å": 0.12, "conduction_spin_splitting_meV": 0, "conduction_spin_splitting_coefficient_α_eV_Å": 0.06}, "structure": {"cell": {"a": 12.183, "b": 5.519, "c": 5.516, "beta": 116.53}, "sites": [["Cu", "4c", 0.1179, 0, 0.8518], ["Al", "4c", 0.1226, 0.4793, 0.3786], ["Se", "2a", 0, 0.7332, 0], ["Se", "4c", 0.2502, 0.734, 0.7502], ["S", "2b", 0, 0.2471, 0.5]], "relaxed_in": "r²SCAN", "starting_structure": "a calculated one from the Open Quantum Materials Database"}, "ground_state": {"method": "r²SCAN", "program": "dft", "energy_above_hull_meV_per_atom": 4, "magnetic_order": "none"}, "notes_on_the_results": {"notes": ["Without the coupling, the valence edge at Γ has three levels within 212 meV. With it, the second pair of levels there lies 162 meV lower than the first, and the third 226 meV lower. The closest fit to one threefold level has a split-off energy of 61 meV. That doesn't count as a value, since unrelated levels can fit an energy so far under their spread by chance.", "Without the coupling, the conduction edge isn't a threefold level that lies clear of the other bands, so it gets no split-off energy.", "Spins at the valence edge: the band's two branches lie 2.7 meV apart. The edge lies 0.014 Å⁻¹ from Γ, where time reversal makes them meet, and under 1 meV higher than the band there. Near Γ they part by 2αk, with a linear coefficient α of 0.12 eV Å across [3 0 1] and next to nothing along it. The spins turn the opposite way to k as k goes round the point, in Dresselhaus's pattern. Their component along any one axis makes up at most 62% of their squared length, with each direction of k weighted by its splitting squared.", "Spins at the conduction edge: the band's two branches lie within 1 meV of each other. Near Γ they part by 2αk, with a linear coefficient α of 0.06 eV Å across [0 1 0] and next to nothing along it. The spins circle round the point at right angles to k, in Rashba's pattern. Their component along any one axis makes up at most 63% of their squared length, with each direction of k weighted by its splitting squared."]}, "run_times": {"this_property": ["r²SCAN+SOC single point with band energies (8 atoms, 60 k-points, with a search for the band edges): 78 s on 16 vCPUs (AMD EPYC)."]}}